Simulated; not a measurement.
{"formula": "YCrF7", "space_group": "P2_1/c", "property": "effective masses", "method": {"name": "r²SCAN+U without spin–orbit coupling or phonons, as the bare bands' conductivity masses, averaged over each edge's carriers at 300 K", "program": "The DFT code and BoltzTraP2 26.3.1"}, "notes": ["A carrier's mass is the harmonic mean over directions.", "The distance to the next band is the least at one k-point, among the states within 0.1 eV of the edge.", "A density-of-states mass is that of one band with both spins which would hold as many carriers.", "The moments are held in their order, which a real crystal may have lost at 300 K. Another order, even of nearly the same energy, can halve or double a heavy mass.", "Values are capped at 50 mₑ. A heavier mass is only rough, and the interpolation's noise can make it far too light.", "These masses can depend strongly on the U, and with the same U two codes differed by a quarter in one of our tests. Real carriers in such a crystal may hop as small polarons, which are left out.", "The remaining notes are on the crystal's structure and ground state.", "In our tests on five chlorides and bromides, the gap in r²SCAN with a U was up to 1.5 eV too narrow. We have tested no fluoride, whose gap may be several eV too narrow.", "r²SCAN+U can choose the wrong magnetic order, or give one to a crystal that really has none."], "caution": "Some of these results are doubtful; see the notes after them.", "values": {"electron_mass_mₑ": 26, "electron_masses_by_direction_mₑ": {"along a": 13, "along b": 28, "normal to the ab plane": "over 50"}, "electron_density_of_states_mass_mₑ": 16, "effective_density_of_conduction_states_at_300_K_per_cm3": 1.7e+21, "conduction_bottom_at": "Γ", "distance_to_the_next_conduction_band_of_its_spin_eV": 0.0, "distance_to_the_conduction_bottom_of_the_other_spin_eV": 1.51, "hole_mass_mₑ": 17, "hole_masses_by_direction_mₑ": {"at 3° from a": 9.9, "along b": 18, "at 3° from the normal to the ab plane": "over 50"}, "hole_density_of_states_mass_mₑ": 11, "effective_density_of_valence_states_at_300_K_per_cm3": 8.6e+20, "valence_top_at": "Γ", "distance_to_the_next_valence_band_of_its_spin_eV": 0.0, "distance_to_the_valence_top_of_the_other_spin_eV": 1.25}, "structure": {"cell": {"a": 8.657, "b": 5.402, "c": 11.533, "beta": 117.31}, "sites": [["Y", "4e", 0.1904, 0.2336, 0.2652], ["Cr", "4e", 0.2744, 0.7431, 0.0435], ["F", "4e", 0.0293, 0.597, 0.7255], ["F", "4e", 0.0414, 0.7405, 0.9534], ["F", "4e", 0.2569, 0.5538, 0.168], ["F", "4e", 0.2704, 0.0248, 0.1347], ["F", "4e", 0.2843, 0.0448, 0.4573], ["F", "4e", 0.2918, 0.5673, 0.4218], ["F", "4e", 0.4916, 0.2364, 0.3617]], "relaxed_in": "r²SCAN+U (U = 1 eV on Cr)", "starting_structure": "a guess, made by putting other elements into another crystal's structure, and relaxing or resizing it with learned potentials"}, "ground_state": {"method": "r²SCAN+U", "program": "dft", "energy_above_hull_meV_per_atom": 0, "magnetic_order": "ferromagnetic", "kind_of_order_is_decided_in_this_method": false}, "notes_on_the_results": {"notes": ["Electrons, whose edge lies at Γ: 13.2 mₑ along a, 27.9 along b and 470 normal to the ab plane, with a harmonic mean of 26.3. Their density-of-states mass, that of one band with both spins which would hold as many carriers as all their valleys do, is 16.4 mₑ. At the edge's own wavevector, the next band of its spin lies 0.03 eV higher. Among the states within 0.1 eV of the edge, that vertical distance falls to zero. The other spin's edge lies about 1.51 eV higher.", "Holes, whose edge lies at Γ: 9.88 mₑ at 3° from a, 18.4 along b and 57 at 3° from the normal to the ab plane, with a harmonic mean of 17.3. Their density-of-states mass, that of one band with both spins which would hold as many carriers as all their valleys do, is 10.6 mₑ. At the edge's own wavevector, the next band of its spin lies 0.07 eV lower. Among the states within 0.1 eV of the edge, that vertical distance falls to zero. The other spin's edge lies about 1.25 eV lower.", "The gap of these bands, 1.10 eV, is well under HSE06's, 3.07, but HSE06 can overstate the gaps of such compounds, so either may be the nearer.", "The remaining notes are on the crystal's structure and ground state.", "The magnetic order is undecided, since the lowest states are too close to rank with confidence.", "The gap depends on the order: in r²SCAN+U and on the same k-points, another state, with opposed spins and no net moment, has a gap that is 0.17 eV wider."], "on_the_method": {"known_error": "We have no test on magnets or on bands as narrow as its electrons' and holes', whose masses depend strongly on the functional and the U, and whose real carriers often hop as small polarons."}}, "run_times": {"this_property": ["r²SCAN+U single point with band energies, 7 runs (36 atoms, 96 k-points, spin-polarised): from 42 s (bands at 39 k-points) to 1.9 min (bands at 160 k-points) on 16 vCPUs (AMD EPYC), summing to 11 min.", "BoltzTraP2, band interpolation and Boltzmann transport (36 atoms, 12 bands, 451 irreducible k-points): 6 s on 4 vCPUs (AMD EPYC).", "Together these used 2.8 vCPU-hours."]}}